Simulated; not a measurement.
{"formula": "AgTaF6", "space_group": "P-31c", "property": "orbital make-up of the electronic states", "method": {"name": "r²SCAN, with Löwdin's projections of the states", "program": "our DFT code", "known_error": "In our tests on 61 crystals, our DFT code and VASP agreed within 0.05 eV on a centre and 1 point on a share nine times in ten, but another choice of orbitals often changes a share by 10 to 60% of itself, and typically moves a centre by 0.1 eV, or by 0.3 for an early metal's d and 0.7 for a metal's p."}, "notes": ["Our DFT code projects the states on free atoms' orbitals, made orthogonal by Löwdin's method, and our own script averages over energy, so counts and shares are approximate.", "A shell's centre is the mean energy of the middle 80% of its filled states, over all its element's atoms, and its marks are the means around their 10% and 90% points. Its count includes its share of the bonds, so a formally empty shell has one too.", "What a shell has below the lowest energy that is counted, as in the 2s bands of N, O and F, is left out, so its count can be short.", "Energies are from the valence-band top, and states are counted down to −12 eV. A shell may have gaps between its marks, so its centre is a mean and needn't be a level. Weight in a distant band can pull a mark far out, and the centre too.", "The shares of the highest filled and the lowest empty state are means over any states that are degenerate with them. Those within 0.3 eV can differ, since a flatter band nearby can outweigh that state.", "The rest of the states lies in shells that aren't named, such as most elements' outer s, or in no orbital, as between the atoms. Most metals' empty p shells aren't projected on, so their neighbours' counts and shares take in part of that weight.", "These states are calculated without spin–orbit coupling, which would split Ta 5d.", "The remaining notes are on the crystal's structure and ground state.", "r²SCAN puts Cu's and Ag's filled d levels too high, so such a compound's gap is typically 1 to 2 eV too narrow, and can close.", "With spin–orbit coupling a gap in r²SCAN is usually too narrow, so it needn't be nearer the real one than the gap without."], "structure": {"cell": {"a": 5.284, "c": 10.812}, "sites": [["Ag", "2c", "1/3", "2/3", 0.25], ["Ta", "2b", 0, 0, 0], ["F", "12i", 0.0047, 0.2957, 0.103]], "relaxed_in": "r²SCAN", "starting_structure": "a calculated one from the Alexandria database"}, "values": {"filled_shells": {"Ag 4d": {"electrons_per_atom": 10.0, "centre_eV": -0.49, "lower_mark_eV": -1.5, "upper_mark_eV": -0.1}, "Ta 5d": {"electrons_per_atom": 2.0, "centre_eV": -5.77, "lower_mark_eV": -6.5, "upper_mark_eV": -5.1}, "F 2p": {"electrons_per_atom": 5.5, "centre_eV": -4.35, "lower_mark_eV": -6.1, "upper_mark_eV": -3.3}}, "shares_within_0.3_eV_of_the_valence_band_top_percent": {"Ag 4d": 89, "F 2p": 9, "Ta 5d": 1, "the rest": 1}, "shares_within_0.3_eV_of_the_conduction_band_bottom_percent": {"Ta 5d": 70, "F 2p": 21, "the rest": 9}, "shares_of_the_highest_filled_state_percent": {"Ag 4d": 86, "F 2p": 13, "the rest": 1}, "shares_of_the_lowest_empty_state_percent": {"Ta 5d": 66, "F 2p": 14, "the rest": 20}}, "ground_state": {"method": "r²SCAN", "program": "our DFT code", "energy_above_hull_meV_per_atom": 6, "magnetic_order": "none"}, "notes_on_the_results": {"notes": ["The remaining notes are on the crystal's structure and ground state.", "The crystal lies 6 meV per atom above another structure of this formula, a measured one (COD 1509333) in space group P4_2/mcm."]}, "run_times": {"this_property": ["Our DFT code, r²SCAN single point with density of states (16 atoms, 108 k-points, 720-point k-mesh for the density of states): 17 s on 16 vCPUs (AMD EPYC)."]}}